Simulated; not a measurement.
{"series": "The ions of Zr(OMe)ₙ, in the gas", "what_changes": "the number of OMe ligands, n", "about": "These values are gathered from the members' own records, and the series may have further members that aren't given here. A pair of members is compared in the methods that have both. The methods disagree on it if two put it in opposite orders, each by more than any stated margin, and it's otherwise too close to tell if one is within that margin. Signs are counted likewise. A percentage is null where the mean size is within the margin. Agreement between methods doesn't show that they're right.", "quantities": [{"quantity": "the vertical ionisation energy, in eV", "methods_and_checks": ["Single points in PySCF, in a triple-zeta basis with diffuse functions (quadruple zeta for CCSD(T)), on ωB97X-D3(BJ) structures, with a shared spin–orbit shift and, unless the value is vertical, zero-point energy. A member may never have been made. The check that follows covers only the members that are marked as within it. On 24 measured vertical ionisation energies of transition metals' compounds (d⁰ and d¹⁰ halides and oxides, metallocenes and two carbonyls), ωB97M-V is off by a mean of 0.22 eV (2.3%), which passes the limit of 5% that was set beforehand, as do its trends."], "members": [{"member": "Zr(OMe)", "note": "In the reference determinant of B2GP-PLYP-D3(BJ), Zr(OMe) is a mixture of spins (⟨S²⟩ is 0.95, against 0.75 for a pure doublet), which makes B2GP-PLYP-D3(BJ) less sure.", "ωB97M-V": 6.05, "PBE0-D3(BJ)": 5.81, "r²SCAN-D4": 5.78, "B2GP-PLYP-D3(BJ)": 5.94, "CCSD(T)": 6.17}, {"member": "Zr(OMe)2", "note": "The methods disagree on the spin of Zr(OMe)2: the triplet is lower in PBE0-D3(BJ) and r²SCAN-D4, by up to 0.05 eV. The relaxed Zr(OMe)2 is taken as the singlet in every method. In ωB97M-V, Zr(OMe)2 is a mixture of spins (⟨S²⟩ is 0.52, against 0.00 for a pure singlet), and no energy is corrected for that.", "ωB97M-V": 5.98, "PBE0-D3(BJ)": 5.9, "r²SCAN-D4": 5.86, "B2GP-PLYP-D3(BJ)": 5.9, "CCSD(T)": 6.04}, {"member": "Zr(OMe)3", "ωB97M-V": 6.08, "PBE0-D3(BJ)": 6.1, "r²SCAN-D4": 6.08, "B2GP-PLYP-D3(BJ)": 6.02, "CCSD(T)": 6.09}, {"member": "Zr(OMe)4", "ωB97M-V": 9.69, "PBE0-D3(BJ)": 9.07, "r²SCAN-D4": 8.56, "B2GP-PLYP-D3(BJ)": 9.59, "CCSD(T)": 9.77}], "agreement": {"margin": 0.05, "all methods": {"on_each_member's_sign": {"agree": 4, "disagree": 0}, "on_each_pair's_order": {"agree": 3, "disagree": 2, "too_close_to_tell": 1}}, "PBE0-D3(BJ) against ωB97M-V": {"on_each_member's_sign": {"agree": 4, "disagree": 0}, "on_each_pair's_order": {"agree": 4, "disagree": 1, "too_close_to_tell": 1}, "mean_difference": -0.23, "mean_absolute_difference_as_percent_of_the_mean_size": 3.5, "mean_absolute_difference_in_changes_between_members_as_percent_of_their_mean_size": 18.6}, "r²SCAN-D4 against ωB97M-V": {"on_each_member's_sign": {"agree": 4, "disagree": 0}, "on_each_pair's_order": {"agree": 4, "disagree": 1, "too_close_to_tell": 1}, "mean_difference": -0.38, "mean_absolute_difference_as_percent_of_the_mean_size": 5.5, "mean_absolute_difference_in_changes_between_members_as_percent_of_their_mean_size": 31.7}, "B2GP-PLYP-D3(BJ) against ωB97M-V": {"on_each_member's_sign": {"agree": 4, "disagree": 0}, "on_each_pair's_order": {"agree": 4, "disagree": 0, "too_close_to_tell": 2}, "mean_difference": -0.0875, "mean_absolute_difference_as_percent_of_the_mean_size": 1.3, "mean_absolute_difference_in_changes_between_members_as_percent_of_their_mean_size": 1.5}, "CCSD(T) against ωB97M-V": {"on_each_member's_sign": {"agree": 4, "disagree": 0}, "on_each_pair's_order": {"agree": 4, "disagree": 0, "too_close_to_tell": 2}, "mean_difference": 0.0675, "mean_absolute_difference_as_percent_of_the_mean_size": 1.0, "mean_absolute_difference_in_changes_between_members_as_percent_of_their_mean_size": 3.1}}}, {"quantity": "the adiabatic ionisation energy, in eV", "methods_and_checks": ["Single points in PySCF, in a triple-zeta basis with diffuse functions (quadruple zeta for CCSD(T)), on ωB97X-D3(BJ) structures, with a shared spin–orbit shift and, unless the value is vertical, zero-point energy. A member may never have been made. Each ion has the lowest form that any start reached. Other isomers weren't searched for, and may lie lower. The check that follows covers only the members that are marked as within it. On 23 measured adiabatic ionisation energies of transition metals' compounds (small oxides, carbonyls, Cp compounds and three monofluorides), ωB97M-V is off by a mean of 0.22 eV (2.9%), which passes the limit of 5% that was set beforehand, as do its trends."], "members": [{"member": "Zr(OMe)", "note": "In the reference determinant of B2GP-PLYP-D3(BJ), Zr(OMe) is a mixture of spins (⟨S²⟩ is 0.95, against 0.75 for a pure doublet), which makes B2GP-PLYP-D3(BJ) less sure.", "ωB97M-V": 6.01, "PBE0-D3(BJ)": 5.77, "r²SCAN-D4": 5.75, "B2GP-PLYP-D3(BJ)": 5.9, "CCSD(T)": 6.13}, {"member": "Zr(OMe)2", "note": "The methods disagree on the spin of Zr(OMe)2: the triplet is lower in PBE0-D3(BJ) and r²SCAN-D4, by up to 0.05 eV. The relaxed Zr(OMe)2 is taken as the singlet in every method. In ωB97M-V, Zr(OMe)2 is a mixture of spins (⟨S²⟩ is 0.52, against 0.00 for a pure singlet), and no energy is corrected for that.", "ωB97M-V": 5.78, "PBE0-D3(BJ)": 5.68, "r²SCAN-D4": 5.64, "B2GP-PLYP-D3(BJ)": 5.66, "CCSD(T)": 5.81}, {"member": "Zr(OMe)3", "ωB97M-V": 5.87, "PBE0-D3(BJ)": 5.88, "r²SCAN-D4": 5.87, "B2GP-PLYP-D3(BJ)": 5.82, "CCSD(T)": 5.89}, {"member": "Zr(OMe)4", "note": "In r²SCAN-D4 the adiabatic ionisation energy is above the vertical one, by up to 0.13 eV in electronic energy, which a method's own lowest structures and states couldn't give. These are single points on ωB97X-D3(BJ)'s, so at least one of the two values is poor there.", "ωB97M-V": 9.0, "PBE0-D3(BJ)": 8.83, "r²SCAN-D4": 8.66, "B2GP-PLYP-D3(BJ)": 9.04, "CCSD(T)": 9.13}], "agreement": {"margin": 0.05, "all methods": {"on_each_member's_sign": {"agree": 4, "disagree": 0}, "on_each_pair's_order": {"agree": 5, "disagree": 1}}, "PBE0-D3(BJ) against ωB97M-V": {"on_each_member's_sign": {"agree": 4, "disagree": 0}, "on_each_pair's_order": {"agree": 5, "disagree": 1}, "mean_difference": -0.125, "mean_absolute_difference_as_percent_of_the_mean_size": 2.0, "mean_absolute_difference_in_changes_between_members_as_percent_of_their_mean_size": 8.4}, "r²SCAN-D4 against ωB97M-V": {"on_each_member's_sign": {"agree": 4, "disagree": 0}, "on_each_pair's_order": {"agree": 5, "disagree": 1}, "mean_difference": -0.185, "mean_absolute_difference_as_percent_of_the_mean_size": 2.8, "mean_absolute_difference_in_changes_between_members_as_percent_of_their_mean_size": 11.6}, "B2GP-PLYP-D3(BJ) against ωB97M-V": {"on_each_member's_sign": {"agree": 4, "disagree": 0}, "on_each_pair's_order": {"agree": 6, "disagree": 0}, "mean_difference": -0.06, "mean_absolute_difference_as_percent_of_the_mean_size": 1.2, "mean_absolute_difference_in_changes_between_members_as_percent_of_their_mean_size": 5.5}, "CCSD(T) against ωB97M-V": {"on_each_member's_sign": {"agree": 4, "disagree": 0}, "on_each_pair's_order": {"agree": 6, "disagree": 0}, "mean_difference": 0.075, "mean_absolute_difference_as_percent_of_the_mean_size": 1.1, "mean_absolute_difference_in_changes_between_members_as_percent_of_their_mean_size": 4.3}}}, {"quantity": "the adiabatic electron affinity, in eV", "methods_and_checks": ["Single points in PySCF, in a triple-zeta basis with diffuse functions (quadruple zeta for CCSD(T)), on ωB97X-D3(BJ) structures, with a shared spin–orbit shift and, unless the value is vertical, zero-point energy. A member may never have been made. Each ion has the lowest form that any start reached. Other isomers weren't searched for, and may lie lower. The check that follows covers only the members that are marked as within it. On 36 measured adiabatic electron affinities of transition metals' compounds (mostly oxides and carbonyls, with only two halides), ωB97M-V is off by a mean of 0.20 eV (9.8%), which passes the limit of 12% that was set beforehand, as do its trends."], "members": [{"member": "Zr(OMe)", "note": "In the reference determinant of B2GP-PLYP-D3(BJ), Zr(OMe) is a mixture of spins (⟨S²⟩ is 0.95, against 0.75 for a pure doublet), which makes B2GP-PLYP-D3(BJ) less sure. In the reference determinant of B2GP-PLYP-D3(BJ), Zr(OMe)⁻ is a mixture of spins (⟨S²⟩ is 2.29, against 2.00 for a pure triplet), which makes B2GP-PLYP-D3(BJ) less sure.", "ωB97M-V": 0.33, "PBE0-D3(BJ)": 0.53, "r²SCAN-D4": 0.51, "B2GP-PLYP-D3(BJ)": 0.22, "CCSD(T)": 0.33}, {"member": "Zr(OMe)2", "note": "The methods disagree on the spin of Zr(OMe)2: the triplet is lower in PBE0-D3(BJ) and r²SCAN-D4, by up to 0.05 eV. The relaxed Zr(OMe)2 is taken as the singlet in every method. In ωB97M-V, Zr(OMe)2 is a mixture of spins (⟨S²⟩ is 0.52, against 0.00 for a pure singlet), and no energy is corrected for that.", "ωB97M-V": 0.63, "PBE0-D3(BJ)": 0.57, "r²SCAN-D4": 0.54, "B2GP-PLYP-D3(BJ)": 0.65, "CCSD(T)": 0.69}, {"member": "Zr(OMe)3", "ωB97M-V": 0.25, "PBE0-D3(BJ)": 0.2, "r²SCAN-D4": 0.17, "B2GP-PLYP-D3(BJ)": 0.3, "CCSD(T)": 0.4}, {"member": "Zr(OMe)4", "note": "In ωB97M-V the anion lies above the neutral and a free electron, so it's at best metastable.", "ωB97M-V": -0.54, "PBE0-D3(BJ)": -0.5, "r²SCAN-D4": -0.35, "B2GP-PLYP-D3(BJ)": -0.62, "CCSD(T)": -0.55}], "agreement": {"margin": 0.05, "all methods": {"on_each_member's_sign": {"agree": 4, "disagree": 0}, "on_each_pair's_order": {"agree": 4, "disagree": 1, "too_close_to_tell": 1}}, "PBE0-D3(BJ) against ωB97M-V": {"on_each_member's_sign": {"agree": 4, "disagree": 0}, "on_each_pair's_order": {"agree": 5, "disagree": 0, "too_close_to_tell": 1}, "mean_difference": 0.0325, "mean_absolute_difference_as_percent_of_the_mean_size": 20.0, "mean_absolute_difference_in_changes_between_members_as_percent_of_their_mean_size": 24.2}, "r²SCAN-D4 against ωB97M-V": {"on_each_member's_sign": {"agree": 4, "disagree": 0}, "on_each_pair's_order": {"agree": 5, "disagree": 0, "too_close_to_tell": 1}, "mean_difference": 0.05, "mean_absolute_difference_as_percent_of_the_mean_size": 30.9, "mean_absolute_difference_in_changes_between_members_as_percent_of_their_mean_size": 30.6}, "B2GP-PLYP-D3(BJ) against ωB97M-V": {"on_each_member's_sign": {"agree": 4, "disagree": 0}, "on_each_pair's_order": {"agree": 5, "disagree": 1}, "mean_difference": -0.03, "mean_absolute_difference_as_percent_of_the_mean_size": 14.9, "mean_absolute_difference_in_changes_between_members_as_percent_of_their_mean_size": 16.2}, "CCSD(T) against ωB97M-V": {"on_each_member's_sign": {"agree": 4, "disagree": 0}, "on_each_pair's_order": {"agree": 5, "disagree": 1}, "mean_difference": 0.05, "mean_absolute_difference_as_percent_of_the_mean_size": 12.6, "mean_absolute_difference_in_changes_between_members_as_percent_of_their_mean_size": 15.0}}}, {"quantity": "the peak of the total cross section for ionisation by electrons, in Å²", "methods_and_checks": ["The binary-encounter-Bethe (BEB) model, on PySCF's Hartree–Fock orbitals with its threshold moved to DFT's ionisation energy, or on G₀W₀'s levels from ωB97X-D3(BJ). Both have core potentials beyond Ne. On 1 measured peak cross section of a transition metal's compound, BEB on Hartree–Fock's levels is off by 0.30 Å² (2.0%), but that is too few to judge."], "members": [{"member": "Zr(OMe)", "note": "In the reference determinant of B2GP-PLYP-D3(BJ), Zr(OMe) is a mixture of spins (⟨S²⟩ is 0.95, against 0.75 for a pure doublet), which makes B2GP-PLYP-D3(BJ) less sure.", "BEB on Hartree–Fock's levels": 10.3, "BEB on G₀W₀'s levels": 12.0}, {"member": "Zr(OMe)2", "note": "The methods disagree on the spin of Zr(OMe)2: the triplet is lower in PBE0-D3(BJ) and r²SCAN-D4, by up to 0.05 eV. The relaxed Zr(OMe)2 is taken as the singlet in every method. In ωB97M-V, Zr(OMe)2 is a mixture of spins (⟨S²⟩ is 0.52, against 0.00 for a pure singlet), and no energy is corrected for that.", "BEB on Hartree–Fock's levels": 14.2, "BEB on G₀W₀'s levels": 16.0}, {"member": "Zr(OMe)3", "BEB on Hartree–Fock's levels": 17.5, "BEB on G₀W₀'s levels": 20.3}, {"member": "Zr(OMe)4", "BEB on Hartree–Fock's levels": 21.6, "BEB on G₀W₀'s levels": 24.6}], "agreement": {"BEB on G₀W₀'s levels against BEB on Hartree–Fock's levels": {"on_each_member's_sign": {"agree": 4, "disagree": 0}, "on_each_pair's_order": {"agree": 6, "disagree": 0}, "mean_difference": 2.33, "mean_absolute_difference_as_percent_of_the_mean_size": 14.6, "mean_absolute_difference_in_changes_between_members_as_percent_of_their_mean_size": 13.2}}}, {"quantity": "the mean static electronic polarisability, in Å³", "methods_and_checks": ["ωB97M-V without its VV10 term, in PySCF, with all electrons in x2c-TZVPPall and diffuse functions. The polarisability is the electronic part alone, from the dipole in small static fields. The check that follows covers only the members that are marked as within it. On 16 measured polarisabilities (of hydrides, halides, three metallocenes and OsO4), ωB97M-V is off by a mean of 0.31 Å³ (3.6%), which passes the limit of 6% that was set beforehand, as do its trends."], "members": [{"member": "Zr(OMe)", "note": "In the reference determinant of B2GP-PLYP-D3(BJ), Zr(OMe) is a mixture of spins (⟨S²⟩ is 0.95, against 0.75 for a pure doublet), which makes B2GP-PLYP-D3(BJ) less sure.", "ωB97M-V": 20.1}, {"member": "Zr(OMe)2", "note": "The methods disagree on the spin of Zr(OMe)2: the triplet is lower in PBE0-D3(BJ) and r²SCAN-D4, by up to 0.05 eV. The relaxed Zr(OMe)2 is taken as the singlet in every method. In ωB97M-V, Zr(OMe)2 is a mixture of spins (⟨S²⟩ is 0.52, against 0.00 for a pure singlet), and no energy is corrected for that.", "ωB97M-V": 18.2}, {"member": "Zr(OMe)3", "ωB97M-V": 16.3}, {"member": "Zr(OMe)4", "ωB97M-V": 17.0}]}]}